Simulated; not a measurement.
{"formula": "Rb2LiNd(BO3)2", "space_group": "Pbcm", "property": "relaxed structure and formation energy", "method": {"name": "r²SCAN", "program": "our DFT code", "known_error": "On compounds of trivalent lanthanides with 4f in the core in our tests, it missed measured volumes by 1.5% and five formation enthalpies by 0.1 eV per atom on average. Its competing phases and elements may have used any of our builds. Put on one zero, their energies agreed within 0.13 meV per atom in nine of ten, but about one magnetic run in fifty ended in another state."}, "notes": ["A learned potential took the relaxation's first steps, and DFT finished it. No distortion of lower symmetry was looked for, except any that an order of spins or orbitals brings, so the crystal may be unstable against one.", "The hull is built from a list of measured and predicted phases of these elements, in the same method. Most of those were relaxed by a learned potential and then loosely by DFT, which in a few left the potential's cell as it was.", "A label such as B1 counts that element's sites, in the structure's order.", "Our list of phases has no other structure of this formula, so none was compared.", "Nd is calculated as trivalent, with its 4f electrons held in the core, so their moment and levels are left out. Its PAW file is pslibrary's, regenerated with an added f projector that was set by agreement with VASP.", "Holding 4f in the core leaves false steps in formation energy from one lanthanide to the next. In our tests against measurement, and relative to La₂O₃, the sesquioxides in plain r²SCAN are bound too weakly by 0.4 eV for each Pr, 0.25 for Nd and 0.1 for Sm, and too strongly by up to 0.1 for Tb to Er and 0.2 for Tm. Gd's and Lu's, with 4f in the valence, are 0.15 and 0.2 too weak on that scale. The steps are smaller in alloys. The energy above the hull mostly cancels these steps. A frozen 4f shell overstates the lanthanides' contraction. In our r²SCAN tests against measured cells, insulators' volumes were typically 2% too large with Pr or Nd and 1 to 2% too small with Dy to Tm, against 0.5% too large with Y, La or Lu.", "The gap in r²SCAN is usually too narrow, but the 4f levels that are left out, above all Pr's and Tb's, can really lie inside a wide gap, and make the real one narrower still."], "structure": {"cell": {"a": 7.103, "b": 9.709, "c": 10.134}, "sites": [["Rb", "8e", 0.2205, 0.0841, 0.0563], ["Li", "4d", 0.0485, 0.3489, 0.25], ["Nd", "4d", 0.3623, 0.7368, 0.25], ["B", "4c", 0.8084, 0.25, 0], ["B", "4d", 0.3397, 0.439, 0.25], ["O", "4c", 0.6118, 0.25, 0], ["O", "4d", 0.1852, 0.5243, 0.25], ["O", "4d", 0.3124, 0.2978, 0.25], ["O", "4d", 0.4811, 0.9942, 0.25], ["O", "8e", 0.1006, 0.6952, 0.6069]], "relaxed_in": "r²SCAN", "before_relaxation": {"source": "a measured one from the Crystallography Open Database", "space_group": "Pbcm", "cell": {"a": 7.113, "b": 9.691, "c": 10.135}, "sites": [["Rb", "8e", 0.2211, 0.0844, 0.0568], ["Li", "4d", 0.051, 0.346, 0.25], ["Nd", "4d", 0.3615, 0.7374, 0.25], ["B", "4c", 0.811, 0.25, 0], ["B", "4d", 0.347, 0.4394, 0.25], ["O", "4c", 0.6143, 0.25, 0], ["O", "4d", 0.189, 0.5243, 0.25], ["O", "4d", 0.3155, 0.2976, 0.25], ["O", "4d", 0.4786, 0.9948, 0.25], ["O", "8e", 0.0999, 0.696, 0.6073]]}}, "values": {"formation_energy_eV_per_atom": -2.707, "energy_above_hull_meV_per_atom": 0, "band_gap_eV": 5.04, "gap_is_direct": true, "least_direct_gap_eV": 5.04, "density_g_per_cm3": 4.18, "volume_Å3_per_atom": 14.56, "magnetic_order_without_4f_moments": "none", "dimensions_of_bonding": 3, "is_polar": false, "nearest_neighbours_Å": {"B–O": 1.37, "Li–O": 1.85, "Nd–O": 2.39, "Rb–O": 2.84}, "neighbours": {"Rb": "10 O at 2.84 to 3.53 Å, 2 Li at 3.40 and 3.46 Å and 1 Rb at 3.42 Å [1 more O at 3.84 Å]", "Li": "4 O (2 at 1.85, 1 at 1.94 and 1 at 1.96 Å) [LiO₄, with angles of 75, 104, 119 and 120°]", "Nd": "8 O at 2.39 to 2.64 Å", "B1 and B2": "3 O at 1.37 to 1.40 Å", "O1": "1 B at 1.40 Å, 2 Nd at 2.54 Å and 2 Rb at 3.26 Å", "O2": "1 B at 1.37 Å, 1 Li at 1.96 Å, 1 Nd at 2.42 Å and 4 Rb (2 at 3.29 and 2 at 3.53 Å)", "O3": "1 B at 1.38 Å, 1 Li at 1.94 Å, 1 Nd at 2.39 Å and 4 Rb (2 at 2.93 and 2 at 3.37 Å)", "O4": "1 B at 1.38 Å, 2 Nd at 2.61 and 2.64 Å and 2 Rb at 2.84 Å", "O5": "1 B at 1.37 Å, 1 Li at 1.85 Å, 1 Nd at 2.45 Å and 3 Rb (1 at 2.89, 1 at 3.02 and 1 at 3.17 Å)"}, "shortest_distances_of_other_pairs_Å": {"Nd–B": 2.81, "Li–Nd": 3.11, "Rb–B": 3.23, "Rb–Nd": 3.85}, "lowest_mixture_of_other_formulas": [{"formula": "Rb3Nd(BO3)2", "space_group": "Pnnm", "share_of_atoms": 0.5, "formation_energy_eV_per_atom": -2.61, "structure_is_by_analogy": true}, {"formula": "RbLi2BO3", "space_group": "Pnma", "share_of_atoms": 0.292, "formation_energy_eV_per_atom": -2.322, "structure_is_by_analogy": true}, {"formula": "NdBO3", "space_group": "Pnma", "share_of_atoms": 0.208, "formation_energy_eV_per_atom": -3.294, "structure_is_from": "the Materials Project"}], "energy_above_that_mixture_meV_per_atom": -38}, "measured": ["Measured at an unlisted temperature: a = 7.113 Å, b = 9.691 Å and c = 10.135 Å (Chen et al., Zeitschrift für anorganische und allgemeine Chemie, 2016; COD 1559839). The relaxed volume is the same. In the measured cell, the relaxed fractional coordinates put every atom within 0.06 Å of its measured place.", "Measured: volume 14.55 Å³/atom (296 K, diffraction)."], "notes_on_the_results": {"notes": ["Through its 4 O, Li shares edges with 1 Nd and 1 B, and corners with 2 Nd and 2 B. Through its 8 O, Nd shares edges with 1 Li and 4 B, and corners with 2 Li and 4 Nd. Through its 3 O, B1 shares edges with 2 Nd, and corners with 2 Li. Through its 3 O, B2 shares edges with 1 Li and 2 Nd. That count leaves out Rb.", "The formation energy is relative to bcc Rb, bcc Li, double hcp Nd, α-rhombohedral B and O₂ molecules.", "The relaxed crystal is itself among the listed phases, one from the Materials Project, and the Materials Project or the COD lists a sample in its space group.", "No moments survive from a start with parallel spins.", "The band gap is direct, at Γ."]}, "run_times": {"relaxation_and_ground_state": ["The learned potential PET-OMat, first guess at the structure, which DFT may not use (48 atoms): 13 s on 4 vCPUs (AMD EPYC).", "Our DFT code, r²SCAN single point, 2 runs (48 atoms): 21 s (54 k-points) and 31 s (16 k-points, spin-polarised) on 16 vCPUs (AMD EPYC).", "Our DFT code, r²SCAN relaxation (48 atoms, 16 k-points, 6 steps): 21 s on 16 vCPUs (AMD EPYC).", "Our DFT code, r²SCAN single point with band energies, 2 runs (48 atoms, 16 k-points): 13 s (bands at 4 k-points) and 35 s (bands at 47 k-points) on 16 vCPUs (AMD EPYC).", "Together these used 33 vCPU-minutes."]}}